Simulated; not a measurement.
{"title": "The binding of H–S pairs in Cu", "host": {"structure": "face-centred cubic", "space_group": "Fm-3m (225)", "sites_in_the_supercell": 108, "its_shortest_side_Å": 10.7}, "method": "Plane-wave PAW DFT in VASP 6.6.1, at 0 K and with no zero-point energy, in one periodic supercell of the ideal crystal. The learned potential PET-MAD proposed starts, and r²SCAN relaxed them. PBEsol and RPBE are single points on those structures, scaled to each one's own volume, and might themselves prefer others. All three share r²SCAN's corrections for a denser k-mesh and for elastic images. Relaxations were at a fixed lattice, at 420 eV on a 2×2×2 shifted mesh. The pairs' began shaken, and any symmetry that they nearly ended with was then made exact. The guests' values are from final single points at 500 eV, on a 4×4×4 shifted mesh, with Gaussian smearing of 0.2 eV extrapolated to none. The denser mesh is 6×6×6 shifted, with r²SCAN's density held, so VASP warns of its stress and forces, which aren't used. The potential relaxed 33 placings of the pair, and r²SCAN 4 of those: the nearest few, and the potential's lowest. So a lower form, or a bound one further apart, can have been missed. Of the forms that the potential's lowest led to, 1 lay over 0.12 eV above r²SCAN's lowest at the relaxations' settings, and went no further. Sites are compared without the correction for images, with a replaced atom going to the bulk. No run with a guest had spin.", "definitions": "A binding energy is the total energy of the two lone guests' cells, less that of the pair's cell and the perfect one, so it's positive where they attract. It's corrected for each cell's elastic energy with its periodic images, by point dipoles in an anisotropic continuum, from r²SCAN's stresses and stiffness in all three methods. Each guest is on the site that r²SCAN found lowest for it alone, of those listed as tried, and may shift in a pair. Only the lowest place of each sort is given, and another, such as a second kind of void, can lie within 0.03 eV. The host lacks only the atoms that the guests replace. No further vacancy, antisite or third guest takes part, and nothing precipitates, though any of those may lie far lower. Spins are collinear, with no spin–orbit coupling. A relaxation volume is that by which the free crystal would swell, and a moment is that in the atom's own sphere. A guest's neighbours are the host's atoms up to 0.35 Å beyond its nearest. A lone guest's offset of under 0.1 Å from its site may only be left from a shaken start.", "lab_check": "Pairs of a substitutional and an interstitial guest missed our mark against measurements. For O with Ti, V and Ta in Nb, r²SCAN binds too weakly by 0.19, 0.14 and 0.24 eV (27, 25 and 80%), so its mean error is 37% of their mean binding, where the mark was 30%. The signs and the order are right. Those measurements (Lauf and Altstetter, Acta Metall. 27, 1979) rest on a model of trapping in alloys of a few per cent. No other host, and no interstitial but O, was checked.", "known_errors": "The cell's size is probably the largest error. Going from 108 to 256 atoms moved r²SCAN's binding energy of the closest pair by 0.004 eV (2%) for Al–Al in Cu and 0.005 (10%) for Cu–Cu in Al, but by 0.08 (48%) for Ti–O in Al, whose greatest fell by 0.06 (60%). So one of under about 0.1 eV may be the cell's, even where the methods agree. Relaxing at the coarser settings can leave 0.02 eV, which is 20% of a weak binding of 0.1 eV. In five cases, denser meshes moved r²SCAN's by up to 0.024 eV (at most 14% of a case's largest), and the other two methods', with the shared correction, by up to 0.04 (at most 42%). In two, a higher cutoff with harder datasets moved them by up to 0.008 eV (5%). Those tests moved a lone guest's relaxation volume by up to 1.3 Å³ (20%). A harder search with the same potential, from another seed, found no lower pair in 6 of 6 cases. All these tests were in Al or Cu, but for one of the self-consistent mesh in Mo. Halving the smearing moves a binding energy by 0.005 eV on average (5% of a weak one), and by up to 0.025. No second code has repeated these values.", "host's_volume_per_atom_Å³": {"r²SCAN": 11.39, "PBEsol": 11.31, "RPBE": 12.41}, "lone_guests_in_r²SCAN": {"H": {"site": "between the sites", "other_sites_tried_eV_above_it": {"off-centre in a vacancy of Cu": 0.87}, "neighbours_Å": "6 Cu at 1.83", "Bader_charge": -0.28, "relaxation_volume_Å³": 2.7, "principal_elastic_dipoles_eV": [2.7, 2.7, 2.7]}, "S": {"site": "in place of Cu", "other_sites_tried_eV_above_it": {"between the sites": 2.01}, "neighbours_Å": "2 Cu at 2.53, 1 Cu at 2.54, 2 Cu at 2.55, 2 Cu at 2.56, 2 Cu at 2.58, 1 Cu at 2.59, 2 Cu at 2.60", "off_its_site_Å": 0.05, "Bader_charge": -0.75, "relaxation_volume_Å³": 4.1, "principal_elastic_dipoles_eV": [4.2, 4.2, 4.2]}}, "pairs": [{"distance_Å": 2.49, "binding_energy_eV": {"r²SCAN": -0.032, "PBEsol": -0.074, "RPBE": 0.021}, "of_which_the_corrections_eV": {"for_images": 0.012, "to_the_densest_mesh": 0.01}, "r²SCAN": {"shared_neighbours": 0, "change_in_relaxation_volume_Å³": 1.8, "host's_largest_move_Å": 0.11, "H": {"neighbours_Å": "1 Cu at 1.66, 4 Cu at 1.84", "Bader_charge": -0.28}, "S": {"neighbours_Å": "4 Cu at 2.32, 4 Cu at 2.58", "off_its_site_Å": 0.48, "Bader_charge": -0.74}}}, {"distance_Å": 3.19, "binding_energy_eV": {"r²SCAN": 0.022, "PBEsol": 0.007, "RPBE": 0.04}, "of_which_the_corrections_eV": {"for_images": 0.006, "to_the_densest_mesh": 0.016}, "r²SCAN": {"shared_neighbours": 3, "change_in_relaxation_volume_Å³": 0.4, "host's_largest_move_Å": 0.07, "H": {"neighbours_Å": "3 Cu at 1.80, 3 Cu at 1.86", "Bader_charge": -0.29}, "S": {"neighbours_Å": "3 Cu at 2.45, 6 Cu at 2.57, 3 Cu at 2.70", "off_its_site_Å": 0.15, "Bader_charge": -0.75}}}, {"distance_Å": 4.0, "binding_energy_eV": {"r²SCAN": -0.03, "PBEsol": -0.026, "RPBE": -0.017}, "of_which_the_corrections_eV": {"for_images": 0.004, "to_the_densest_mesh": 0.008}, "r²SCAN": {"shared_neighbours": 1, "change_in_relaxation_volume_Å³": 0.0, "host's_largest_move_Å": 0.05, "H": {"neighbours_Å": "2 Cu at 1.82, 3 Cu at 1.83, 1 Cu at 1.84", "Bader_charge": -0.28}, "S": {"neighbours_Å": "1 Cu at 2.52, 3 Cu at 2.54, 3 Cu at 2.55, 2 Cu at 2.58, 3 Cu at 2.61", "off_its_site_Å": 0.05, "Bader_charge": -0.75}}}], "greatest_binding_energy_of_these_eV": {"r²SCAN": 0.022, "PBEsol": 0.007, "RPBE": 0.04}, "the_methods'_agreement": {"the_closest_form": "repels in r²SCAN and PBEsol; attracts in RPBE", "each_method's_lowest_form": "attracts in r²SCAN and RPBE; is within 0.02 eV of no binding in PBEsol", "methods_that_prefer_another_form_than_r²SCAN's_by_over_0.02_eV": "none"}, "pairing_constant": {"about": "The number of pairs over the product of the lone guests' numbers, all three counted per host atom, in a dilute solution at equilibrium. It's summed over the listed forms that bind, each by its number of orientations, and has no vibrational or magnetic entropy, so it's good only to an order of magnitude at best. It's less sure where a lone guest rattles on its site, as F does in Cu, whose 24 orientations could as well count as one. The guests may not move fast enough to reach it.", "log10_at_100_°C": {"r²SCAN": 1.2, "PBEsol": 1.0, "RPBE": 1.6}, "log10_at_400_°C": {"r²SCAN": 1.1, "PBEsol": 1.0, "RPBE": 1.4}}, "atoms_near_r²SCAN's_lowest_pair_Å": "H 0.00 0.00 0.00; S 1.84 1.84 -1.84; Cu -0.07 -0.07 -1.80; Cu 1.80 -0.07 0.07; Cu -0.07 1.80 0.07; Cu -1.86 -0.04 0.04; Cu -0.04 -1.86 0.04; Cu -0.04 -0.04 1.86; Cu 3.57 3.57 -1.75; Cu 3.57 1.75 -3.57; Cu 1.75 3.57 -3.57; Cu 3.56 -0.07 -1.75; Cu 3.56 1.75 0.07; Cu -0.07 3.56 -1.75; Cu 1.75 3.56 0.07; Cu 1.75 -0.07 -3.56; Cu -0.07 1.75 -3.56; Cu -1.86 1.76 -1.76; Cu 1.76 -1.86 -1.76; Cu 1.76 1.76 1.86; Cu -1.85 -1.85 -1.76; Cu -1.85 1.76 1.85; Cu 1.76 -1.85 1.85; Cu -1.83 -1.83 1.83", "run_times": ["a reference's energy against its size, by r²SCAN in VASP (1 atoms): 138 s on 32 vCPUs (AMD EPYC).", "a reference's energy against its size, by PBEsol in VASP (1 atoms): 50 s on 32 vCPUs (AMD EPYC).", "a reference's energy against its size, by RPBE in VASP (1 atoms): 55 s on 32 vCPUs (AMD EPYC).", "a relaxation by r²SCAN at the quick settings, in VASP, 15 runs (108 to 109 atoms): 539 to 5,120 s each on 32 vCPUs (AMD EPYC, Intel Xeon).", "the strained host, for its stiffness, by r²SCAN in VASP, 6 runs (1 atoms): 391 to 592 s each on 32 vCPUs (AMD EPYC).", "tests of the perfect cell for a distortion and a moment, by r²SCAN in VASP (108 atoms): 4,659 s on 32 vCPUs (AMD EPYC).", "a single point by r²SCAN at the final settings, and on a denser mesh with its density held, in VASP, 10 runs (108 to 109 atoms): 1,331 to 7,560 s each on 32 vCPUs (AMD EPYC, Intel Xeon).", "a search with the learned potential PET-MAD, 8 runs: 44 to 152 s each on 8 vCPUs (AMD EPYC, Intel Xeon).", "a single point by PBEsol at the final settings, in VASP, 6 runs (108 to 109 atoms): 366 to 1,482 s each on 32 vCPUs (AMD EPYC, Intel Xeon).", "a single point by RPBE at the final settings, in VASP, 6 runs (108 to 109 atoms): 449 to 3,473 s each on 32 vCPUs (AMD EPYC, Intel Xeon)."]}